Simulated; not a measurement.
{"formula": "YScSe3", "space_group": "Cmcm", "property": "band gap", "method": {"name": "HSE06, without phonons or spin–orbit coupling, but for the values that name the coupling", "program": "dft", "known_error": "In our tests on 27 semiconductors to which it gave under 1 eV, HSE06 missed the measured gap by 0.2 eV on average."}, "notes": ["HSE06's band edges were sought on its k-mesh, at points where the ground state's bands lie at or near their edges, and where its own levels pointed to a narrower gap. So a place that symmetry doesn't fix is usually taken from those bands, and is only rough.", "In our tests on 16 gaps under 4 eV, HSE06 with the coupling was 0.2 eV narrower than measured on average, and it can be 1 eV narrower in an ionic crystal.", "Coordinates of k are in the reciprocal axes of the conventional cell."], "values": {"band_gap_eV": 0.9, "gap_type": "indirect", "valence_top_at": "Γ", "conduction_bottom_at": "zone-boundary point k = (0, 1, 0)", "least_direct_gap_eV": 1.42, "least_direct_gap_at": "near k = (0, 0.63, 0)", "band_gap_with_spin_orbit_eV": 0.85}, "structure": {"cell": {"a": 3.874, "b": 12.67, "c": 9.648}, "sites": [["Y", "4c", 0, 0.2519, 0.25], ["Sc", "4a", 0, 0, 0], ["Se", "4c", 0, 0.9142, 0.25], ["Se", "8f", 0, 0.3576, 0.5627]], "relaxed_in": "r²SCAN", "starting_structure": "a calculated one, made by putting other elements into a structure from the Materials Project or the Crystallography Open Database and relaxing it with the learned potential PET-OMat"}, "ground_state": {"method": "r²SCAN", "program": "dft", "energy_above_hull_meV_per_atom": 23, "band_gap_eV": 0.5, "magnetic_order": "none"}, "notes_on_the_results": {"notes": ["The gap with spin–orbit coupling is HSE06's, less the 0.05 eV that the coupling takes from the gap in r²SCAN on this structure."]}, "run_times": {"this_property": ["HSE06 single point with band energies (10 atoms, 96 k-points, bands at 1 k-point): 28 s on 16 vCPUs (AMD EPYC).", "r²SCAN+SOC single point with band energies (10 atoms, 80 k-points, with a search for the band edges over many further k-points): 14 s on 16 vCPUs (AMD EPYC).", "Together these used 11 vCPU-minutes.", "Of these, the runs added for a study of the band edges with spin–orbit coupling (methods run: r²SCAN+SOC) used 3.7 vCPU-minutes.", "A calculation may also rest on runs that weren't added for it."]}}